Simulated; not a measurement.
{"formula": "SrYSi3", "space_group": "Cmcm", "property": "electric field gradients and quadrupole couplings", "method": {"name": "r²SCAN", "program": "dft", "known_error": "In our tests on 74 crystals, 83 quadrupole couplings of various elements lay typically 10% from the measured ones, and within 25% four times in five, though small ones can be far off."}, "notes": ["The gradients are for atoms at rest. Vzz is the tensor's principal value of largest size. A coupling is the size of eQVzz/h, for the isotope's tabulated quadrupole moment Q (Stone, IAEA, INDC(NDS)-0833, 2021). A site's number counts its element's sites in the structure's order."], "caution": "Some of these results are doubtful; see the notes after them.", "values": {"sites": {"Sr": {"Vzz_1e21_V_per_m2": -0.92, "asymmetry": 0.17, "Vzz_axis": "along c", "isotope": "87Sr", "quadrupole_coupling_size_MHz": 6.77, "highest_NQR_line_MHz": 1.13}, "Y": {"Vzz_1e21_V_per_m2": 2.47, "asymmetry": 0.94}, "Si1": {"Vzz_1e21_V_per_m2": 3.02, "asymmetry": 0.97}, "Si2": {"Vzz_1e21_V_per_m2": 1.69, "asymmetry": 0.49}, "Si3": {"Vzz_1e21_V_per_m2": -1.98, "asymmetry": 0.81}}}, "structure": {"cell": {"a": 4.264, "b": 25.331, "c": 4.136}, "sites": [["Sr", "4c", 0, 0.2003, 0.25], ["Y", "4c", 0, 0.9341, 0.25], ["Si", "4c", 0, 0.3407, 0.25], ["Si", "4c", 0, 0.5204, 0.25], ["Si", "4c", 0, 0.6118, 0.25]], "relaxed_in": "r²SCAN", "starting_structure": "a guess, made by putting other elements into a known structure and scaling its cell"}, "ground_state": {"method": "r²SCAN", "program": "dft", "energy_above_hull_meV_per_atom": 109, "magnetic_order": "none"}, "notes_on_the_results": {"notes": ["At Y, Si1, Si2 and Si3, a coarser mesh of k-points may change the gradient by up to a quarter, or by 0.04 × 10²¹ V/m² where it is small.", "Where the asymmetry is near 1, Vzz's sign and axis say little."]}, "run_times": {"this_property": ["r²SCAN single point with electric field gradients, 2 runs (10 atoms): 8 s (810 k-points) and 11 s (1,760 k-points) on 16 vCPUs (AMD EPYC)."]}}